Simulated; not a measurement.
{"series": "on Si(100)-(2×1), with one H on each dimer atom: MnL₂ binds at Si–H and loses L as HL", "what_changes": "the ligand L", "about": "These values are gathered from the members' own records, and the series may have further members that aren't given here. A pair of members is compared in the methods that have both. The methods disagree on it if two put it in opposite orders, each by more than any stated margin, and it's otherwise too close to tell if one is within that margin. Signs are counted likewise. A percentage is null where the mean size is within the margin. Agreement between methods doesn't show that they're right.", "quantities": [{"quantity": "the reaction energy, in eV", "methods_and_checks": [{"for": ["Cp", "EtCp"], "about": "Plane-wave PAW DFT on slabs in the DFT code, with no zero-point terms. A learned potential proposed the structures, r²SCAN+rVV10 converged them, and any other method is a single point on those. This sort of step hasn't been checked against measurements. Where 17 of our saddles' energies from the gas were set against experiments, mostly for small molecules on silicon and metals, r²SCAN+rVV10 was off by 0.38 eV on average (70% of their mean size), and too low in 16. On the same structures the error was 0.30 eV (55%) in rev-vdW-DF2, 0.28 eV (51%) in RPBE. RPBE has no dispersion term, so can put a state that dispersion binds, as it does a large adsorbed molecule, far too high. The methods' agreement is therefore also counted without it. A value “on a cluster” is a hybrid's on the slab, corrected to the named method on a cluster that is cut from it, and so isn't independent of that hybrid's."}, {"for": ["iPr-amd"], "about": "Plane-wave PAW DFT on slabs in the DFT code, with no zero-point terms. A learned potential proposed the structures, r²SCAN+rVV10 converged them, and any other method is a single point on those. This sort of step hasn't been checked against measurements. Where 17 of our saddles' energies from the gas were set against experiments, mostly for small molecules on silicon and metals, r²SCAN+rVV10 was off by 0.38 eV on average (70% of their mean size), and too low in 16. On the same structures the error was 0.30 eV (55%) in rev-vdW-DF2, 0.28 eV (51%) in RPBE. RPBE has no dispersion term, so can put a state that dispersion binds, as it does a large adsorbed molecule, far too high. The methods' agreement is therefore also counted without it."}], "members": [{"member": "Cp", "note": "Its own record lists a doubt.", "r²SCAN+rVV10": 0.21, "HSE06-D3(BJ)": -0.05, "rev-vdW-DF2": 0.11, "RPBE": 0.14}, {"member": "EtCp", "note": "Its own record lists a doubt.", "r²SCAN+rVV10": 0.1, "HSE06-D3(BJ)": -0.19, "rev-vdW-DF2": 0.02, "RPBE": 0.12}, {"member": "iPr-amd", "note": "Its own record lists a doubt.", "r²SCAN+rVV10": 0.3, "HSE06-D3(BJ)": 0.04, "rev-vdW-DF2": 0.26, "RPBE": 0.51}], "agreement": {"margin": 0.03, "all methods but RPBE": {"on_each_member's_sign": {"agree": 1, "disagree": 2}, "on_each_pair's_order": {"agree": 3, "disagree": 0}}, "all methods": {"on_each_member's_sign": {"agree": 1, "disagree": 2}, "on_each_pair's_order": {"agree": 2, "disagree": 0, "too_close_to_tell": 1}}, "HSE06-D3(BJ) against r²SCAN+rVV10": {"on_each_member's_sign": {"agree": 1, "disagree": 2}, "on_each_pair's_order": {"agree": 3, "disagree": 0}, "mean_difference": -0.27, "mean_absolute_difference_as_percent_of_the_mean_size": 132.8, "mean_absolute_difference_in_changes_between_members_as_percent_of_their_mean_size": 15.0}, "rev-vdW-DF2 against r²SCAN+rVV10": {"on_each_member's_sign": {"agree": 2, "disagree": 0, "too_close_to_tell": 1}, "on_each_pair's_order": {"agree": 3, "disagree": 0}, "mean_difference": -0.0733, "mean_absolute_difference_as_percent_of_the_mean_size": 36.1, "mean_absolute_difference_in_changes_between_members_as_percent_of_their_mean_size": 30.0}, "RPBE against r²SCAN+rVV10": {"on_each_member's_sign": {"agree": 3, "disagree": 0}, "on_each_pair's_order": {"agree": 2, "disagree": 0, "too_close_to_tell": 1}, "mean_difference": 0.0533, "mean_absolute_difference_as_percent_of_the_mean_size": 49.2, "mean_absolute_difference_in_changes_between_members_as_percent_of_their_mean_size": 140.0}}}]}